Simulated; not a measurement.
{"formula": "GdSi2", "space_group": "P6/mmm", "property": "magnetic ground state among collinear orders", "method": {"name": "r²SCAN", "program": "dft", "known_error": "On compounds whose moments are Gd's in our tests, it told rightly whether a magnet has a net moment or is an antiferromagnet in 74 of 88, and gave a net moment to 14 of the 68 antiferromagnets. Its competing phases and elements may have used any of our builds. Put on one zero, their energies agreed within 0.13 meV per atom in nine of ten, but about one magnetic run in fifty ended in another state."}, "notes": ["The moments are spins alone, and a site's is that within a sphere whose radius is about 0.4 of its atom's shortest bond.", "r²SCAN can choose the wrong magnetic order in a metal."], "caution": "Some of these results are doubtful; see the notes after them.", "values": {"magnetic_order": "antiferromagnetic", "kind_of_order_is_decided_in_this_method": true, "net_moment_μB_per_formula_unit": 0.0, "site_moments_μB": {"Gd": [7.12, -7.12]}, "list_of_orders": [{"order": "the ground state's order (spins opposed in 1/4 of the Gd–Gd pairs at 4.06 Å and none at 7.04 Å)", "energy_meV_per_magnetic_atom": -83}, {"order": "spins opposed in half of the Gd–Gd pairs at 4.06 Å and 2/3 at 7.04 Å", "energy_meV_per_magnetic_atom": -29}, {"order": "spins opposed in half of the Gd–Gd pairs at 4.06 Å and 1/3 at 7.04 Å", "energy_meV_per_magnetic_atom": -19.5}, {"order": "spins opposed in 3/4 of the Gd–Gd pairs at 4.06 Å and 2/3 at 7.04 Å", "energy_meV_per_magnetic_atom": -18.1}, {"order": "parallel spins", "energy_meV_per_magnetic_atom": 0}]}, "structure": {"cell": {"a": 4.061, "c": 4.058}, "sites": [["Gd", "1a", 0, 0, 0], ["Si", "2d", "1/3", "2/3", 0.5]], "relaxed_in": "r²SCAN", "starting_structure": "a calculated one from the Materials Project"}, "ground_state": {"method": "r²SCAN", "program": "dft", "energy_above_hull_meV_per_atom": 46}, "notes_on_the_results": {"notes": ["By their coarse meshes of k-points, the list's energies can be several meV off.", "Another structure of this formula, one from the Materials Project in space group I4_1/amd, lies 5 meV per atom below the crystal.", "Spins are opposed in 1/4 of the Gd–Gd pairs at 4.06 Å and in all at 5.74 Å. The spins form alternating (001) layers, 4.1 Å apart.", "This is the lowest state found from six collinear starts. The list's distances and energies, per Gd, are from rougher runs with fewer k-points, on the structure relaxed from parallel spins. With the two compared states relaxed and with the full k-points, this state lies 76 meV per Gd below parallel spins. The list leaves out further states, from −14.5 up."]}}